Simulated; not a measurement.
{"formula": "ZrNb2C3", "space_group": "Immm", "property": "plasma frequency and Fermi velocity", "method": {"name": "r²SCAN", "program": "The DFT code and BoltzTraP2 26.3.1", "known_error": "In our tests on 28 metals, its plasma frequencies missed the measured ones by 13% in the median and were mostly too high, most of all in the magnets Fe and FeSn, at 1.7 and 2.6 times the measured."}, "notes": ["BoltzTraP2 interpolated the bands from 454 irreducible k-points. The sums over the Fermi surface are at 300 K, without spin–orbit coupling. The plasma frequency is Drude's, unscreened. All electrons are taken to have one mean free path λ, which isn't calculated. Correlations that make electrons heavier are left out."], "structure": {"cell": {"a": 3.217, "b": 4.556, "c": 9.652}, "sites": [["Zr", "2a", 0, 0, 0], ["Nb", "4i", 0, 0, 0.3347], ["C", "2d", 0.5, 0, 0.5], ["C", "4j", 0.5, 0, 0.1712]], "relaxed_in": "r²SCAN", "starting_structure": "a calculated one from the Alexandria database"}, "values": {"plasma_frequency_eV": 6.1, "rms_fermi_velocity_1e5_m_per_s": 7.47, "resistivity_times_mean_free_path_1e-16_ohm_m2": 10.1, "lowest_plasma_frequency_eV": 5.53, "highest_plasma_frequency_eV": 6.51, "resistivity_times_mean_free_path_along_best_axis_1e-16_ohm_m2": 8.9, "resistivity_times_mean_free_path_along_worst_axis_1e-16_ohm_m2": 12.3}, "ground_state": {"method": "r²SCAN", "program": "dft", "energy_above_hull_meV_per_atom": 16, "magnetic_order": "none"}, "notes_on_the_results": {"notes": ["The plasma frequency is 6.51 eV along b, 6.23 along a and 5.53 along c, with a root mean square of 6.10. On their own k-mesh, these sums have 0.30 states per eV and atom at the Fermi level.", "The resistivity times λ is 8.90 × 10⁻¹⁶ Ω m² along b, 9.80 along a and 12.3 along c, with a harmonic mean of 10.1."]}, "run_times": {"this_property": ["r²SCAN single point with band energies, 3 runs (6 atoms, 576 k-points): from 9 s (bands at 188 k-points) to 13 s (bands at 454 k-points) on 4 vCPUs (AMD EPYC), summing to 33 s.", "BoltzTraP2, band interpolation and Boltzmann transport, 2 runs (6 atoms): 6 s (3 bands, 188 irreducible k-points) and 9 s (4 bands, 454 irreducible k-points) on 4 vCPUs (AMD EPYC).", "Together these used 3.2 vCPU-minutes."]}}